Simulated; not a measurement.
{"formula": "CuPdSe3", "space_group": "P2_1/m", "property": "optical response and colour of a metal", "method": {"name": "r²SCAN", "program": "dft", "known_error": "In our tests on 21 metals, its reflectance near 633 nm missed the measured one by 4 percentage points in the median, but by 19 to 28 in copper, TiN and AuAl₂, and in an earlier test by 38 in VN."}, "notes": ["The spectrum is that of independent particles, without local fields or spin–orbit coupling. The free electrons' damping isn't calculated, but taken as 0.1 eV. The transitions between bands are smeared by 0.1 eV, and their lifetimes, which would smooth peaks and dips, are left out.", "A reflectance is a flat surface's at normal incidence, and the colour is that of its mirror reflection in daylight. They and ε are means over polarisations. The film is free-standing and has that mean ε, and the sunlight is AM1.5G. The sphere is far smaller than the wavelength, and a value for a range is a mean over photon energy.", "r²SCAN puts the filled d bands of Cu too high, so any transitions from them begin too low, in a true metal by some tenths of an eV.", "The lowest plasmon is taken as the first energy at which ε₁ rises through zero with an ε₂ under 2, or under 5 if that zero is sharp. The strongest peak of energy loss can lie far higher. Over 8 eV ε₁ often grazes zero, so the plasmon can be many eV wide, and another zero could have counted. Its energy hasn't been tested against measurement."], "values": {"unscreened_plasma_energy_of_free_electrons_eV": 2.61, "least_unscreened_plasma_energy_over_polarisations_eV": 1.45, "polarisation_of_plasmon_and_onset": "in the direction in which the crystal conducts best", "lowest_plasmon_eV": 18.53, "interband_onset_eV": null, "reflectance_percent": {"450 nm": 54, "550 nm": 60, "633 nm": 59, "650 nm": 59}, "permittivity_at_633_nm": {"ε1": -6.6, "ε2": 19}, "interband_ε2": {"0.5 eV": 62, "0.75 eV": 49, "1 eV": 42, "1.25 eV": 34, "1.5 eV": 27, "2 eV": 18, "3 eV": 7.6, "5 eV": 4.5}, "plasmonic_quality_−ε1/ε2_at_633_nm": 0.35, "colour_CIELAB": {"L*": 82, "a*": -4, "b*": 5, "C*": 6}, "sunlight_absorbed_by_an_opaque_piece_percent": 40, "daylight_through_a_10_nm_film_percent": 28, "width_of_hyperbolic_range_eV": 0.0, "absorption_of_a_small_sphere_in_water_um2_per_um3": {"400 to 700 nm": 23, "700 to 1350 nm": 4.7}, "mean_interband_ε2_from_800_to_2500_nm": 41}, "structure": {"cell": {"a": 4.98, "b": 3.802, "c": 11.266, "beta": 103.66}, "sites": [["Cu", "2e", 0.2215, 0.25, 0.091], ["Pd", "2e", 0.1221, 0.25, 0.6534], ["Se", "2e", 0.0459, 0.25, 0.8772], ["Se", "2e", 0.2065, 0.25, 0.4295], ["Se", "2e", 0.5538, 0.25, 0.278]], "relaxed_in": "r²SCAN", "starting_structure": "a calculated one from the Alexandria database"}, "ground_state": {"method": "r²SCAN", "program": "dft", "energy_above_hull_meV_per_atom": 88, "magnetic_order": "none"}, "notes_on_the_results": {"notes": ["The free electrons' plasma energy is 2.61 eV (3.1 at 13° from c, 3.0 along b and 1.5 at 26° from a). The plasmon is given for light polarised in the direction in which the crystal conducts best. That polarisation's ε₁ first rises through zero at 0.26 eV, but with an ε₂ of 118 that is too damped to count as a plasmon. The lowest zero that is sharp, or has little loss, is the plasmon at 18.53 eV.", "Up to 8 eV, the mean ε₂ of the transitions between bands has a local peak of 61 at 0.5 eV. For light polarised in the direction in which the crystal conducts best, the ε₂ of the transitions between bands is already over 1 at 0.3 eV, the lowest energy that is looked at, so no onset is given. A clear window, in which it stays under 1 just above the plasmon, is looked for only where the plasmon lies under 5 eV.", "At 633 nm, by axis, ε is −17 + 22i at 5° from c, −1.7 + 19i nearly perpendicular to the bc plane and −1.4 + 16i along b. Depending on the polarisation, the reflectance runs from 52 to 71%, a contrast of 20 points by the unrounded values.", "Between 0.5 and 5 eV, a small sphere of it in water absorbs with its most prominent peak at 3.77 eV, where its cross-section for each volume is 68 μm² per μm³ and ε is −2.8 + 4.0i for the polarisation that absorbs most. The sphere's plasmon needs ε₁ near −3.5 and a small ε₂.", "From 3.55 eV to 5.58 eV, ε₁ is negative for one polarisation and positive for another, and that is the widest of several such stretches. But to count as hyperbolic it has to be larger in size than ε₂ in both, and no such range is 0.05 eV wide. Within that stretch it comes nearest at 3.94 eV, where ε is −2.1 + 4.1i at 21° from c and 2.4 + 4.5i at 34° from a."]}, "run_times": {"this_property": ["r²SCAN single point with independent-particle optics (10 atoms, 294 k-points, 147-point k-mesh for the optics, 156 bands, k·p interpolation between the k-points): 72 s on 16 vCPUs (Intel Xeon)."]}}